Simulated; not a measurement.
{"series": "Core levels after adsorption of water and the alcohols, ROH, on bare Ru(0001)", "what_changes": "the group R", "about": "These values are gathered from the members' own records, and the series may have further members that aren't given here. A pair of members is compared in the methods that have both. The methods disagree on it if two put it in opposite orders, each by more than any stated margin, and it's otherwise too close to tell if one is within that margin. Signs are counted likewise. A percentage is null where the mean size is within the margin. Agreement between methods doesn't show that they're right.", "quantities": [{"quantity": "O 1s binding energy from the Fermi level, in eV", "methods_and_checks": ["Plane-wave PAW DFT in VASP 6.6.1, as the difference of total energies with and without a core hole, corrected on a surface for the hole's periodic images. Each functional takes the same structure, which r²SCAN+rVV10 in our DFT code relaxed, mostly from a learned potential's proposal. Each element's binding energies are tied to one measured line, so the functionals' agreement on their size shows little, and it's their changes between members that test them. The runs have a frozen core, and on our test molecules r²SCAN's 2p shifts of Al, Si, P and S were on average 6 to 7% larger than all-electron PySCF's, by up to 0.6 eV, and some metals' were off by as large a share or more. A small shift whose initial- and final-state parts nearly cancel can be off by a larger one. A member with unlike atoms of an element gives the sort that its note names. Unless the quantity names an element, that atom can be of another element from one member to the next, as the one that binds comes first. Outside metals each face has its own zero, its vacuum level, so a change of binding energy between faces includes that of their potentials, and spectra wouldn't show it as it stands. Members can differ in their site and coverage, and their own records have the known errors."], "members": [{"member": "H2O", "note": "1s of O in H2O, bonded to 2 H, and to Ru of the surface", "r²SCAN": 533.22, "RPBE": 533.14, "PBEsol": 533.11}, {"member": "MeOH", "note": "1s of O in MeOH, bonded to H and C, and to Ru of the surface", "r²SCAN": 533.1, "RPBE": 533.06, "PBEsol": 533.05}, {"member": "EtOH", "note": "1s of O in EtOH, bonded to H and C, and to Ru of the surface", "r²SCAN": 532.88, "RPBE": 532.85, "PBEsol": 532.86}, {"member": "iPrOH", "note": "1s of O in iPrOH, bonded to H and C, and to Ru of the surface", "r²SCAN": 532.79, "RPBE": 532.77, "PBEsol": 532.77}, {"member": "BuOH", "note": "1s of O in BuOH, bonded to H and C, and to Ru of the surface; its sort is unchecked against measurements", "r²SCAN": 532.96, "RPBE": 532.91, "PBEsol": 532.93}, {"member": "tBuOH", "note": "1s of O in tBuOH, bonded to H and C, and to Ru of the surface; its sort is unchecked against measurements", "r²SCAN": 532.75, "RPBE": 532.71, "PBEsol": 532.72}], "agreement": {"margin": 0.1, "all methods": {"on_each_member's_sign": {"agree": 6, "disagree": 0}, "on_each_pair's_order": {"agree": 11, "disagree": 0, "too_close_to_tell": 4}}, "RPBE against r²SCAN": {"on_each_member's_sign": {"agree": 6, "disagree": 0}, "on_each_pair's_order": {"agree": 11, "disagree": 0, "too_close_to_tell": 4}, "mean_difference": -0.0433, "mean_absolute_difference_as_percent_of_the_mean_size": 0.0, "mean_absolute_difference_in_changes_between_members_as_percent_of_their_mean_size": 10.7}, "PBEsol against r²SCAN": {"on_each_member's_sign": {"agree": 6, "disagree": 0}, "on_each_pair's_order": {"agree": 11, "disagree": 0, "too_close_to_tell": 4}, "mean_difference": -0.0433, "mean_absolute_difference_as_percent_of_the_mean_size": 0.0, "mean_absolute_difference_in_changes_between_members_as_percent_of_their_mean_size": 16.1}}}, {"quantity": "shift of the named atom's line from the free molecule's, in eV", "methods_and_checks": ["Plane-wave PAW DFT in VASP 6.6.1, as the difference of total energies with and without a core hole, corrected on a surface for the hole's periodic images. Each functional takes the same structure, which r²SCAN+rVV10 in our DFT code relaxed, mostly from a learned potential's proposal. Each element's binding energies are tied to one measured line, so the functionals' agreement on their size shows little, and it's their changes between members that test them. The runs have a frozen core, and on our test molecules r²SCAN's 2p shifts of Al, Si, P and S were on average 6 to 7% larger than all-electron PySCF's, by up to 0.6 eV, and some metals' were off by as large a share or more. A small shift whose initial- and final-state parts nearly cancel can be off by a larger one. A member with unlike atoms of an element gives the sort that its note names. Unless the quantity names an element, that atom can be of another element from one member to the next, as the one that binds comes first. Outside metals each face has its own zero, its vacuum level, so a change of binding energy between faces includes that of their potentials, and spectra wouldn't show it as it stands. Members can differ in their site and coverage, and their own records have the known errors."], "members": [{"member": "H2O", "note": "1s of O in H2O, bonded to 2 H, and to Ru of the surface; counted from free H2O's O bonded to 2 H", "r²SCAN": -1.63, "RPBE": -1.89, "PBEsol": -1.62}, {"member": "MeOH", "note": "1s of O in MeOH, bonded to H and C, and to Ru of the surface; counted from free MeOH's O bonded to H and C", "r²SCAN": -0.95, "RPBE": -1.16, "PBEsol": -0.95}, {"member": "EtOH", "note": "1s of O in EtOH, bonded to H and C, and to Ru of the surface; counted from free EtOH's O bonded to H and C", "r²SCAN": -0.83, "RPBE": -1.02, "PBEsol": -0.8}, {"member": "iPrOH", "note": "1s of O in iPrOH, bonded to H and C, and to Ru of the surface; counted from free iPrOH's O bonded to H and C", "r²SCAN": -0.65, "RPBE": -0.82, "PBEsol": -0.62}, {"member": "BuOH", "note": "1s of O in BuOH, bonded to H and C, and to Ru of the surface; counted from free BuOH's O bonded to H and C; its sort is unchecked against measurements", "r²SCAN": -0.63, "RPBE": -0.82, "PBEsol": -0.6}, {"member": "tBuOH", "note": "1s of O in tBuOH, bonded to H and C, and to Ru of the surface; counted from free tBuOH's O bonded to H and C; its sort is unchecked against measurements", "r²SCAN": -0.48, "RPBE": -0.65, "PBEsol": -0.45}], "agreement": {"margin": 0.1, "all methods": {"on_each_member's_sign": {"agree": 6, "disagree": 0}, "on_each_pair's_order": {"agree": 14, "disagree": 0, "too_close_to_tell": 1}}, "RPBE against r²SCAN": {"on_each_member's_sign": {"agree": 6, "disagree": 0}, "on_each_pair's_order": {"agree": 14, "disagree": 0, "too_close_to_tell": 1}, "mean_difference": -0.198, "mean_absolute_difference_as_percent_of_the_mean_size": 23.0, "mean_absolute_difference_in_changes_between_members_as_percent_of_their_mean_size": 8.3}, "PBEsol against r²SCAN": {"on_each_member's_sign": {"agree": 6, "disagree": 0}, "on_each_pair's_order": {"agree": 14, "disagree": 0, "too_close_to_tell": 1}, "mean_difference": 0.0217, "mean_absolute_difference_as_percent_of_the_mean_size": 2.5, "mean_absolute_difference_in_changes_between_members_as_percent_of_their_mean_size": 3.0}}}, {"quantity": "shift from the substrate's own line, of a surface atom that the species has changed, in eV", "methods_and_checks": ["Plane-wave PAW DFT in VASP 6.6.1, as the difference of total energies with and without a core hole, corrected on a surface for the hole's periodic images. Each functional takes the same structure, which r²SCAN+rVV10 in our DFT code relaxed, mostly from a learned potential's proposal. Each element's binding energies are tied to one measured line, so the functionals' agreement on their size shows little, and it's their changes between members that test them. The runs have a frozen core, and on our test molecules r²SCAN's 2p shifts of Al, Si, P and S were on average 6 to 7% larger than all-electron PySCF's, by up to 0.6 eV, and some metals' were off by as large a share or more. A small shift whose initial- and final-state parts nearly cancel can be off by a larger one. A member with unlike atoms of an element gives the sort that its note names. Unless the quantity names an element, that atom can be of another element from one member to the next, as the one that binds comes first. Outside metals each face has its own zero, its vacuum level, so a change of binding energy between faces includes that of their potentials, and spectra wouldn't show it as it stands. Members can differ in their site and coverage, and their own records have the known errors."], "members": [{"member": "H2O", "note": "3d5/2 of surface Ru bonded to 9 Ru, and to O of the species", "r²SCAN": -0.17, "RPBE": -0.18, "PBEsol": -0.14}, {"member": "MeOH", "note": "3d5/2 of surface Ru bonded to 9 Ru, and to O of the species", "r²SCAN": -0.16, "RPBE": -0.17, "PBEsol": -0.13}, {"member": "EtOH", "note": "3d5/2 of surface Ru bonded to 9 Ru, and to O of the species", "r²SCAN": -0.17, "RPBE": -0.18, "PBEsol": -0.14}, {"member": "iPrOH", "note": "3d5/2 of surface Ru bonded to 9 Ru, and to O of the species", "r²SCAN": -0.17, "RPBE": -0.17, "PBEsol": -0.14}, {"member": "BuOH", "note": "3d5/2 of surface Ru bonded to 9 Ru, and to O of the species; its sort is unchecked against measurements", "r²SCAN": -0.17, "RPBE": -0.18, "PBEsol": -0.14}, {"member": "tBuOH", "note": "3d5/2 of surface Ru bonded to 9 Ru, and to O of the species; its sort is unchecked against measurements", "r²SCAN": -0.18, "RPBE": -0.19, "PBEsol": -0.15}], "agreement": {"margin": 0.1, "all methods": {"on_each_member's_sign": {"agree": 6, "disagree": 0}, "on_each_pair's_order": {"agree": 0, "disagree": 0, "too_close_to_tell": 15}}, "RPBE against r²SCAN": {"on_each_member's_sign": {"agree": 6, "disagree": 0}, "on_each_pair's_order": {"agree": 0, "disagree": 0, "too_close_to_tell": 15}, "mean_difference": -0.00833, "mean_absolute_difference_as_percent_of_the_mean_size": 4.9, "mean_absolute_difference_in_changes_between_members_as_percent_of_their_mean_size": null}, "PBEsol against r²SCAN": {"on_each_member's_sign": {"agree": 6, "disagree": 0}, "on_each_pair's_order": {"agree": 0, "disagree": 0, "too_close_to_tell": 15}, "mean_difference": 0.03, "mean_absolute_difference_as_percent_of_the_mean_size": 17.6, "mean_absolute_difference_in_changes_between_members_as_percent_of_their_mean_size": null}}}, {"quantity": "C 1s binding energy from the Fermi level, in eV", "methods_and_checks": ["Plane-wave PAW DFT in VASP 6.6.1, as the difference of total energies with and without a core hole, corrected on a surface for the hole's periodic images. Each functional takes the same structure, which r²SCAN+rVV10 in our DFT code relaxed, mostly from a learned potential's proposal. Each element's binding energies are tied to one measured line, so the functionals' agreement on their size shows little, and it's their changes between members that test them. The runs have a frozen core, and on our test molecules r²SCAN's 2p shifts of Al, Si, P and S were on average 6 to 7% larger than all-electron PySCF's, by up to 0.6 eV, and some metals' were off by as large a share or more. A small shift whose initial- and final-state parts nearly cancel can be off by a larger one. A member with unlike atoms of an element gives the sort that its note names. Unless the quantity names an element, that atom can be of another element from one member to the next, as the one that binds comes first. Outside metals each face has its own zero, its vacuum level, so a change of binding energy between faces includes that of their potentials, and spectra wouldn't show it as it stands. Members can differ in their site and coverage, and their own records have the known errors."], "members": [{"member": "MeOH", "note": "1s of C in MeOH, bonded to 3 H and O", "r²SCAN": 286.24, "RPBE": 286.16, "PBEsol": 286.01}, {"member": "EtOH", "note": "1s of C in EtOH, bonded to 2 H, O and C", "r²SCAN": 286.34, "RPBE": 286.26, "PBEsol": 286.18}, {"member": "iPrOH", "note": "1s of C in iPrOH, bonded to H, O and 2 C", "r²SCAN": 286.29, "RPBE": 286.23, "PBEsol": 286.19}, {"member": "BuOH", "note": "1s of C in BuOH, bonded to 2 H, O and C; its sort is unchecked against measurements", "r²SCAN": 286.41, "RPBE": 286.32, "PBEsol": 286.25}, {"member": "tBuOH", "note": "1s of C in tBuOH, bonded to O and 3 C; its sort is unchecked against measurements", "r²SCAN": 286.86, "RPBE": 286.78, "PBEsol": 286.78}], "agreement": {"margin": 0.1, "all methods": {"on_each_member's_sign": {"agree": 5, "disagree": 0}, "on_each_pair's_order": {"agree": 5, "disagree": 0, "too_close_to_tell": 5}}, "RPBE against r²SCAN": {"on_each_member's_sign": {"agree": 5, "disagree": 0}, "on_each_pair's_order": {"agree": 5, "disagree": 0, "too_close_to_tell": 5}, "mean_difference": -0.078, "mean_absolute_difference_as_percent_of_the_mean_size": 0.0, "mean_absolute_difference_in_changes_between_members_as_percent_of_their_mean_size": 4.4}, "PBEsol against r²SCAN": {"on_each_member's_sign": {"agree": 5, "disagree": 0}, "on_each_pair's_order": {"agree": 5, "disagree": 0, "too_close_to_tell": 5}, "mean_difference": -0.146, "mean_absolute_difference_as_percent_of_the_mean_size": 0.1, "mean_absolute_difference_in_changes_between_members_as_percent_of_their_mean_size": 26.5}}}]}